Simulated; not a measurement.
{"formula": "Pb2CdUS6", "space_group": "R3", "property": "orbital make-up of the electronic states", "method": {"name": "r²SCAN+rVV10, with Löwdin's projections of the states", "program": "our DFT code", "known_error": "In our tests on 61 crystals, our DFT code and VASP agreed within 0.05 eV on a centre and 1 point on a share nine times in ten, but another choice of orbitals often changes a share by 10 to 60% of itself, and typically moves a centre by 0.1 eV, or by 0.3 for an early metal's d and 0.7 for a metal's p."}, "notes": ["Our DFT code projects the states on free atoms' orbitals, made orthogonal by Löwdin's method, and our own script averages over energy, so counts and shares are approximate.", "A shell's centre is the mean energy of the middle 80% of its filled states, over all its element's atoms, and its marks are the means around their 10% and 90% points. Its count includes its share of the bonds, so a formally empty shell has one too.", "In our tests against measurement (in arXiv:1505.05245 and arXiv:2007.11150), r²SCAN put the d states of Zn and Cd 1.6 to 3.2 eV too high.", "Energies are from the valence-band top, and states are counted down to −12 eV, or −17 for Pb 6s, Pb 6p, Cd 4d, U 6d and S 3p. A shell may have gaps between its marks, so its centre is a mean and needn't be a level. Weight in a distant band can pull a mark far out, and the centre too.", "In reality the 5f states of U are much changed by spin–orbit coupling and by correlation, which are left out, so their figures are only a rough guide.", "The shares of the highest filled and the lowest empty state are means over any states that are degenerate with them. Those within 0.3 eV can differ, since a flatter band nearby can outweigh that state.", "The rest of the states lies in shells that aren't named, such as most elements' outer s, or in no orbital, as between the atoms. Most metals' empty p shells aren't projected on, so their neighbours' counts and shares take in part of that weight.", "The d shell of U is wide enough to take in part of the neighbours' states, so its weight in the filled states can be too high.", "These states are calculated without spin–orbit coupling, which would split Pb 6p.", "The remaining notes are on the crystal's structure and ground state.", "The ground state's two gaps alone don't show whether spin–orbit coupling has inverted the bands.", "Without spin–orbit coupling, the gap in r²SCAN+rVV10 of a compound of Pb, Bi or Po can be far wider than the real one, as it is in PbTe and Bi₂Te₃.", "With spin–orbit coupling a gap in r²SCAN+rVV10 is usually too narrow, unless the bands are inverted, so it needn't be nearer the real one than the gap without."], "structure": {"cell": {"a": 7.066, "c": 17.575}, "sites": [["Pb", "3a", 0, 0, 0], ["Pb", "3a", 0, 0, 0.492], ["Cd", "3a", 0, 0, 0.2137], ["U", "3a", 0, 0, 0.705], ["S", "9b", 0.0007, 0.4043, 0.4483], ["S", "9b", 0.072, 0.7126, 0.2818]], "relaxed_in": "r²SCAN+rVV10", "starting_structure": "a calculated one from the Alexandria database"}, "values": {"filled_shells": {"Pb 6s": {"electrons_per_atom": 1.9, "centre_eV": -6.33, "lower_mark_eV": -9.1, "upper_mark_eV": -0.7}, "Pb 6p": {"electrons_per_atom": 1.4, "centre_eV": null, "lower_mark_eV": null, "upper_mark_eV": -1.2}, "Cd 4d": {"electrons_per_atom": 10.0, "centre_eV": -7.76, "lower_mark_eV": -7.9, "upper_mark_eV": -7.5}, "U 6d": {"electrons_per_atom": 2.9, "centre_eV": null, "lower_mark_eV": null, "upper_mark_eV": -1.1}, "U 5f": {"electrons_per_atom": 2.8, "centre_eV": -1.08, "lower_mark_eV": -2.6, "upper_mark_eV": -0.2}, "S 3p": {"electrons_per_atom": 4.6, "centre_eV": -1.79, "lower_mark_eV": -4.0, "upper_mark_eV": -0.4}}, "shares_within_0.3_eV_of_the_valence_band_top_percent": {"S 3p": 71, "U 5f": 13, "Pb 6s": 9, "U 6d": 2, "Pb 6p": 1, "the rest": 3}, "shares_within_0.3_eV_of_the_conduction_band_bottom_percent": {"U 5f": 93, "S 3p": 3, "Pb 6p": 2, "the rest": 2}, "shares_of_the_highest_filled_state_percent": {"S 3p": 69, "U 5f": 16, "Pb 6s": 7, "U 6d": 1, "the rest": 7}, "shares_of_the_lowest_empty_state_percent": {"U 5f": 98, "Pb 6p": 1, "S 3p": 1, "the rest": 1}}, "ground_state": {"method": "r²SCAN+rVV10", "program": "our DFT code", "energy_above_hull_meV_per_atom": 87, "magnetic_order": "none"}, "notes_on_the_results": {"notes": ["Part of Pb 6p lies far down, among the s bands, which pull its lower mark down to −11.7 eV, and can pull its centre too, which comes out at −3.67 eV, so neither is given as a value.", "Part of U 6d lies far down, among the s bands, which pull its lower mark down to −12.0 eV, and can pull its centre too, which comes out at −4.59 eV, so neither is given as a value."]}, "run_times": {"this_property": ["Our DFT code, r²SCAN+rVV10 single point with density of states (10 atoms, 5×5×5 k-mesh, 10×10×10 k-mesh for the density of states): 32 s on 16 vCPUs (Intel Xeon)."]}}